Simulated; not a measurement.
{"formula": "AgMoSbO6", "space_group": "P-31c", "property": "point defect", "of": {"defect": "O vacancy"}, "method": {"name": "r²SCAN supercell at one k-point, searched from several starting structures in PBEsol, corrected for its size, and set against HSE06's band edges", "program": "VASP 6.6.1, with our DFT code for the band edges and the permittivity, and pydefect 0.10.1 for the correction", "known_error": "Seven anion vacancies' levels were 0.6 eV from measured ones on average; formation energies were 0.5 eV off for Schottky and Frenkel pairs, nearly all in halides, and a like calculation of neutral oxygen vacancies was 0.8 eV off."}, "notes": ["The remaining notes are on the crystal's structure and ground state.", "r²SCAN puts Cu's and Ag's filled d levels too high, so such a compound's gap is typically 0.8 to 1.5 eV too narrow, and can close."], "caution": "Some of these results are doubtful; see the notes after them.", "structure": {"cell": {"a": 5.264, "c": 9.94}, "sites": [["Ag", "2b", 0, 0, 0], ["Mo", "2c", "1/3", "2/3", 0.25], ["Sb", "2d", "2/3", "1/3", 0.25], ["O", "12i", 0.0086, 0.388, 0.1418]], "relaxed_in": "r²SCAN", "starting_structure": "a calculated one from the Alexandria database"}, "values": {"host_band_gap_eV": 1.34, "stable_charges": [2, 0], "further_charges_may_be_stable": true, "transition_levels": [{"charges": "+2/0", "above_valence_band_eV": 0.7, "below_conduction_band_eV": 0.64}], "formation_energy_with_fermi_level_at_valence_band_top_eV": {"+2": -0.43, "0": 0.98}, "formation_energy_with_fermi_level_in_mid_gap_eV": 0.91, "growth_for_these_energies": {"favours_the_defect": "most", "chemical_potentials_from_elements_at_0_K_eV": {"O": -1.22}, "in_equilibrium_with": ["the phases into which the crystal would decompose, in its place", "solid MoO₃ from the Materials Project", "solid Mo₉O₂₆ from the Materials Project"]}, "opposite_growth": {"chemical_potentials_from_elements_at_0_K_eV": {"O": -1.1}, "in_equilibrium_with": ["the phases into which the crystal would decompose, in its place", "O₂ gas at 1000 K and 1 bar"], "adds_to_formation_energy_eV": 0.12}}, "ground_state": {"method": "r²SCAN", "program": "our DFT code", "energy_above_hull_meV_per_atom": 115, "magnetic_order": "none"}, "notes_on_the_results": {"notes": ["The perfect crystal gains by a distortion that a defect or a carrier set off in another calculation, so it is probably unstable at 0 K, and these numbers are for the undistorted form.", "Charges from +2 to 0 were calculated, in a supercell of 72 atoms whose images lie 9.9 Å apart. There, at one mean-value k-point, away from Γ, VASP relaxed six defect structures with PBEsol, and then, with r²SCAN, the best at each charge that the defect held. A relaxation stops, often at its first step in the second functional, once it is predicted to gain under 4 meV more in the first or 8 meV in the second, and that gain is counted. One that runs out of steps may have up to 50 meV left. The size correction (after Kumagai and Oba) uses a static permittivity taken as 23 to 111 by axis. In our DFT code's perturbation theory with r²SCAN a polar vibration is imaginary, at 66i cm⁻¹, so the crystal has no static permittivity of its own, and that vibration is taken as real and very soft.", "Aligned by the mean electrostatic potential, HSE06's valence-band top lies 0.75 eV below r²SCAN's, and its conduction-band bottom 0.21 eV above r²SCAN's, whose gap is 0.38 eV with the supercell's settings. These values leave out spin–orbit coupling, which narrows the ground state's gap by 0.02 eV. Unless it is said below, a deep level stays put while those edges move, so its depth changes by that edge's shift.", "The level (+2/0) takes more than one electron at once (negative U), and there the charge +1 lies 0.27 eV higher with its electron self-trapped (and its self-interaction taken out).", "At a charge of +2, its nearest Mo (at first 1.93 Å away) moves about 0.35 Å outwards, and its nearest Sb (at first 1.99 Å away) moves about 0.35 Å outwards. At a charge of 0, its nearest Mo (at first 1.93 Å away) moves about 0.65 Å outwards, and its nearest Sb (at first 1.99 Å away) moves about 0.35 Å inwards.", "These energies put the crystal 115 meV per atom above its competing phases of other formulas, so it is taken as level with them, which narrows the chemical potentials' range or fixes them.", "The following capture's numbers are only for information, and aren't settled, since one of its two states is never stable. At a charge of +1 the defect can capture a hole from the valence-band top, which frees 0.97 eV. The atoms then move, by 4.2 amu^½ Å in mass-weighted distance, and give 0.36 eV to phonons, so the emission peaks at 0.62 eV. Of that relaxation, 0.21 eV is the correction for the cell's size, mostly for the ions' polarisation beyond it. The motion and its forces are only those within the cell. By the forces that set off that motion, the phonons' mean energy is 54 meV, and so the Huang–Rhys factor is 6.6. That makes the band 0.33 eV wide at half its height in the cold, and 0.37 eV at 300 K. The two states' parabolas cross 0.27 eV up, which is the classical barrier to capture without light. Any error in HSE06's gap passes into these energies. This capture is at the level (+2/+1), 0.97 eV above the valence-band top and 0.37 eV below the conduction-band bottom. That isn't among the levels above, since the state at a charge of +1 misses being stable by 0.27 eV where it comes nearest. In that state the electron traps itself. 44% of its orbital is on one Mo, with 7% on another Mo and 7% on one Sb, up to 5.2 Å away. The first Mo's 5 bonds to O, of 1.75 to 1.92 Å, change by between −0.03 and +0.07 Å. Another bond of 2.27 Å, between one O and one Sb, shortens by 0.20 Å.", "No run was made at a negative charge, since the search stops where PBEsol shows no level of the defect's own for more electrons, so such a state isn't ruled out.", "With the Fermi level at the valence-band top, the formation energy is 0.54 eV at a charge of +1. By these runs that charge is never stable.", "O₂ is taken as no richer than at 1000 K and 1 bar, and all else is at 0 K. With the Fermi level less than 0.22 eV above the valence-band top its energy is below zero, so it would form until it had pushed the Fermi level back. No growth is in equilibrium with so unstable a crystal. Its own atoms' chemical potentials are on average 0.12 eV higher than those that are used, and one element's may be many times that, which would shift the formation energies, but not the levels.", "The level (+2/0) lies inside r²SCAN's own valence band, and would leave the gap if it moved with that edge to HSE06's."]}, "run_times": {"this_property": ["Our DFT code, r²SCAN single point (18 atoms, 48 k-points): 14 s on 4 vCPUs (Intel Xeon).", "Our DFT code, HSE06 single point with band energies (18 atoms, 75 k-points, bands at 1 k-point): 74 s on 16 vCPUs (Intel Xeon).", "Our DFT code, r²SCAN single point with band energies (18 atoms, 75 k-points, bands at 4 k-points): 12 s on 4 vCPUs (Intel Xeon).", "Our DFT code, r²SCAN DFPT Γ-point phonons, permittivity and Born charges with their ground state (18 atoms, 196 k-points, further k-points of its own for the field's response): 3.5 min on 16 vCPUs (Intel Xeon).", "pydefect, finite-size charge corrections, 12 runs: 2 to 5 s each on 4 vCPUs, summing to 33 s.", "Its runs, timed or not, include those on the perfect crystal, and any on an element, but not those behind its hull of competing phases."]}}